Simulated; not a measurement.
{"formula": "CoRh2Ir", "space_group": "I-4m2", "property": "Mössbauer parameters", "of": {"nucleus": "193Ir"}, "method": {"name": "r²SCAN", "program": "dft", "known_error": "These runs use the DFT code's usual PAW data, as the ground state did."}, "notes": ["The hyperfine field rests on the calculated magnetic order, leaves out its orbital and dipolar parts, which can be as large, and isn't given as a value. It has hardly been tested at this nucleus, and may be several times off.", "Spin–orbit coupling is left out, which can move the gradients at and beside Ir. In our tests it moved some heavy elements' by next to nothing, and Bi's in Bi₂Se₃ by over half.", "The gradients are those of the magnetic state, whose order, uneven filling of the orbitals or slight distortion can give a site a gradient or an asymmetry that the structure's symmetry forbids.", "The remaining notes are on the crystal's structure and ground state.", "r²SCAN puts the magnetic metals Cr, Fe and Co too low in energy beside many of their compounds, so one that has been made can seem unstable, most of all where that element is among its competing phases.", "r²SCAN can give a metal moments that are too large, or that the real one lacks, and can choose the wrong order."], "values": {"sites": {"Ir": {"isomer_shift_mm_per_s": 0.7, "quadrupole_splitting_mm_per_s": 0.37, "Vzz_1e21_V_per_m2": 2.42, "asymmetry": 0, "Vzz_axis": "along c", "contact_hyperfine_field_T": null}}}, "structure": {"cell": {"a": 3.792, "c": 7.413}, "sites": [["Co", "2a", 0, 0, 0], ["Rh", "2b", 0, 0, 0.5], ["Rh", "2c", 0, 0.5, 0.25], ["Ir", "2d", 0, 0.5, 0.75]], "relaxed_in": "r²SCAN", "starting_structure": "a calculated one from the Alexandria database"}, "ground_state": {"method": "r²SCAN", "program": "dft", "energy_above_hull_meV_per_atom": 28, "magnetic_order": "ferromagnetic"}, "notes_on_the_results": {"notes": ["The parameters are for atoms at rest. Velocities are for the γ ray of 73 keV. The splitting has the sign of eQVzz, for the ground level's tabulated quadrupole moment Q of +751 mb (Stone, IAEA, INDC(NDS)-0833, 2021).", "At Ir the calculation gives a contact hyperfine field of −32.9 T, counted as positive along the crystal's net spin moment.", "By Löwdin's projections in the DFT code, Ir's d orbitals hold 7.93 electrons, and dxy + dx²−y² − (dxz + dyz)/2 − dz² is 0.00, with z along the axis of Vzz. These counts move charge from anions to cations, so they compare only between sites with like neighbours, and to about 0.03 electron. A positive imbalance makes Vzz more positive, but uneven p orbitals, which aren't counted, often outweigh it.", "The isomer shift is against Ir metal, from the density at the nucleus by a straight line that is fitted to the measured shifts of 7 sites. So few sites make the known error itself unsure, and five of them are complex ions, which we calculated in salts of our own choice."]}, "run_times": {"this_property": ["r²SCAN single point with electric field gradients (4 atoms, 21,296 k-points, spin-polarised): 3.7 min on 16 vCPUs (Intel Xeon).", "r²SCAN single point with electric field gradients on a coarser k-mesh as a check (4 atoms, 7,776 k-points, spin-polarised): 2.7 min on 4 vCPUs (Intel Xeon).", "r²SCAN single point (4 atoms, 3,888 k-points, spin-polarised): 3.8 min on 4 vCPUs (Intel Xeon).", "Together these used 85 vCPU-minutes."]}}